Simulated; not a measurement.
{"material": "amorphous SiO₂/largely crystalline HfO₂ with an oxide layer of 50% Lu and 50% V", "family": "dipole layers between amorphous silica and largely crystalline hafnia", "design": {"dopant": "V", "codopant": "Lu", "share": 50}, "added_cations_1e14_per_cm2": {"Lu": 3.63, "V": 3.63}, "method": "Learned potentials made this structure. NEP89 quenched the two films, and PET-MAD relaxed them, and then, with every mass set to 25 u, melted the middle of the stack at 5000 K, held it at 3200 K for 4.5 ps, cooled it to 1400 K in 9 ps and then to 100 K, and relaxed it. r²SCAN at 500 eV (PAW, Γ point, dipole correction) then relaxed it for up to 12 steps, towards 0.12 eV/Å. Atoms tagged 0 stayed where the potentials put them, and those tagged 2 moved as one body. The undoped stacks' and crystalline oxides' values were calculated beforehand in the DFT code, with the same PAW files. A threshold shift is the vacuum step of a blank, which is the same stack with a layer of HfO₂, less this stack's.", "check_against_measurements": "This method missed its check: for six elements, differences between mean shifts were 0.32 V off, where 0.25 was allowed and predicting no change gives 0.44. That supports a large change's direction, and not its size. The other quantities are unchecked. No measured shift was compared for Lu. No measured shift was compared for V.", "limits": "There is no silicon channel, gate metal or fixed charge, and the layer was put at the interface by hand. The potentials have no explicit long-range electrostatics. PET-MAD's energies favour large dipoles more than r²SCAN's do, so it probably exaggerates differences between layers. The slab's free faces can set its gap. The melt's height is fixed by an assumed volume for each oxide, which the added thickness mostly repeats.", "note": "This is one small glass. Its step scatters from glass to glass by 0.6 to 1.2 V, depending on the layer, so only the mean of many is a prediction. A state's shares are as the DFT code divides it among the atoms, and another division would give other shares.", "zero_of_the_shifts": "The blank only adds HfO₂ to HfO₂, which should shift nothing, yet its vacuum step lies 0.26 ± 0.05 V from that of the stack with no layer, for an unknown cause. So the zero of these shifts is unsure by about that much, and those from the blank were mostly more negative than the measured ones. This layer's mean shift is negative from the blank and positive from the stack with no layer, so the calculation doesn't show which way it moves a threshold.", "threshold_shift_of_all_cells_V": {"mean": -0.132, "standard_error": 0.076, "cells": 128, "mean_from_the_stack_with_no_layer": 0.132}, "r2SCAN": {"vacuum_step_hafnia_less_silica_eV": -1.038, "slab_gap_eV": 2.338, "highest_filled_state_shares": {"O": 0.93, "Si": 0.0, "Hf": 0.06, "V": 0.0, "Lu": 0.0}, "lowest_empty_state_shares": {"O": 0.21, "Si": 0.0, "Hf": 0.03, "V": 0.76, "Lu": 0.0}, "threshold_shift_V": -0.606, "largest_force_left_eV_per_angstrom": 0.103, "dopants": {"Lu": {"effective_coordination_number": 4.86, "oxygen_bond_angstrom": 2.178, "share_of_its_oxygens_on_Si": 0.2, "share_of_its_oxygens_on_Hf": 0.4}, "V": {"effective_coordination_number": 3.72, "oxygen_bond_angstrom": 1.736, "share_of_its_oxygens_on_Si": 0.17, "share_of_its_oxygens_on_Hf": 0.5}}, "Si_O_Si_bridges": 44, "oxygens_on_one_Si": 8, "O_O_bonds": 0}, "structure_from_the_learned_potentials": {"cell_angstrom": [10.5, 10.5, 29.0], "elements": "O Si Si O O Si Si O O Si O O Si O O O O O Si O O O O O O O O O Si O O Si O O O Si Si O O O Si O O O Si O O Si O O Si Si Si O Si O O O O Si O O Si Si Si O Si Si O O O O O O Hf O Hf Hf O O O O Hf Hf O Hf O O O O O O Hf Hf O O Hf Hf O O Hf O O Hf Hf O O O O Hf Hf O O Hf O O Hf O O O O O Hf O O Hf O Hf O Hf O O O O Hf O O O Hf O O O O Hf O O O V V O Lu O O Lu O O O O O O Lu V O V O Lu O O", "tags": "011101000001011010001111010101010000000011110111101000111001010111011001112211222121221112221211221122122221111211211122121212111222221211221121111111111111111111111111", "positions_angstrom": [[0.079, 10.281, 7.379], [1.208, 7.621, 16.324], [7.078, 5.674, 10.464], [1.035, 3.586, 9.531], [1.404, 2.57, 7.175], [6.877, 3.39, 8.761], [5.028, 10.358, 6.744], [2.867, 2.865, 5.065], [10.083, 4.404, 7.399], [9.795, 4.608, 5.788], [2.537, 8.238, 8.148], [8.353, 3.043, 9.38], [1.362, 2.436, 5.554], [9.24, 8.993, 11.283], [5.037, 0.406, 10.83], [9.0, 10.304, 5.22], [8.141, 6.856, 10.25], [5.268, 10.115, 8.323], [1.043, 3.939, 7.975], [8.203, 4.44, 5.436], [8.719, 9.057, 8.734], [6.682, 5.008, 14.39], [9.936, 2.847, 11.551], [0.853, 9.28, 9.728], [4.459, 1.349, 6.44], [0.675, 0.079, 12.11], [0.972, 0.906, 5.164], [4.393, 8.288, 10.094], [0.024, 10.211, 5.742], [0.822, 5.028, 11.706], [4.045, 9.175, 6.21], [5.733, 1.868, 11.076], [6.815, 3.069, 7.219], [0.403, 8.743, 5.22], [2.076, 5.134, 7.58], [9.358, 0.05, 8.432], [3.682, 5.298, 7.802], [0.218, 3.483, 5.027], [10.279, 6.094, 5.338], [7.656, 1.917, 5.101], [4.307, 6.716, 10.51], [0.518, 8.323, 17.67], [7.746, 4.454, 11.457], [2.038, 2.814, 11.951], [0.621, 7.326, 5.961], [3.974, 5.612, 9.359], [5.067, 2.773, 12.181], [5.317, 9.62, 9.876], [6.753, 9.101, 10.378], [2.228, 7.192, 5.75], [10.439, 10.02, 10.859], [4.264, 2.882, 5.911], [7.805, 0.562, 5.965], [8.265, 0.832, 7.51], [8.425, 2.875, 10.978], [5.758, 2.584, 9.59], [6.731, 4.988, 9.05], [6.435, 10.212, 5.961], [4.238, 3.925, 7.169], [1.483, 6.506, 11.491], [4.31, 6.599, 7.049], [1.059, 6.827, 9.966], [3.308, 7.849, 6.759], [0.897, 3.532, 11.121], [1.096, 7.97, 8.811], [9.747, 0.69, 9.859], [7.058, 3.302, 5.649], [8.203, 8.48, 10.162], [3.109, 6.566, 11.577], [5.545, 3.432, 5.032], [0.199, 7.421, 7.545], [7.37, 1.76, 11.455], [9.575, 7.338, 20.209], [4.489, 5.422, 18.245], [4.168, 3.722, 22.447], [0.286, 3.724, 23.922], [5.617, 9.1, 19.685], [3.169, 7.004, 18.683], [5.583, 5.476, 21.964], [3.054, 5.471, 22.159], [2.728, 0.22, 23.97], [9.593, 0.161, 20.379], [6.831, 1.971, 23.548], [0.441, 5.685, 19.931], [8.305, 5.472, 22.16], [6.832, 8.97, 23.548], [6.255, 9.338, 17.657], [1.803, 10.479, 20.489], [4.468, 3.726, 20.208], [7.977, 7.22, 23.971], [5.537, 3.724, 23.919], [5.581, 1.974, 21.962], [0.119, 3.246, 16.2], [1.583, 8.969, 23.549], [9.663, 5.538, 18.434], [9.872, 3.72, 20.302], [1.582, 5.47, 23.55], [4.169, 7.222, 22.449], [8.744, 10.466, 17.049], [7.218, 5.442, 18.319], [1.582, 1.971, 23.548], [0.286, 0.224, 23.921], [10.083, 2.498, 18.106], [9.42, 3.722, 22.448], [9.418, 7.223, 22.448], [0.286, 7.226, 23.924], [0.332, 1.975, 21.964], [2.68, 7.17, 16.766], [1.642, 7.416, 19.978], [3.252, 3.696, 18.249], [5.78, 5.414, 19.831], [3.055, 8.97, 22.16], [3.811, 9.0, 18.69], [8.488, 3.743, 18.563], [7.978, 0.22, 23.97], [6.933, 7.421, 19.789], [0.436, 10.288, 16.554], [2.028, 3.481, 16.738], [2.727, 7.218, 23.972], [3.054, 1.973, 22.158], [8.408, 7.814, 17.516], [8.304, 8.972, 22.159], [2.919, 0.409, 18.856], [2.728, 3.721, 23.973], [2.167, 2.35, 19.351], [9.418, 0.222, 22.446], [4.509, 0.348, 20.309], [5.824, 2.043, 19.763], [8.719, 3.9, 16.49], [4.167, 0.222, 22.447], [5.536, 0.226, 23.92], [0.333, 5.476, 21.965], [8.304, 1.973, 22.158], [5.536, 7.225, 23.923], [0.414, 9.12, 19.836], [0.333, 8.975, 21.964], [6.336, 0.878, 15.974], [2.478, 0.268, 16.83], [6.833, 5.47, 23.549], [5.583, 8.975, 21.965], [4.515, 7.12, 20.291], [7.032, 3.685, 20.096], [7.978, 3.72, 23.972], [0.326, 1.755, 19.871], [0.881, 7.091, 12.872], [0.09, 1.409, 15.408], [2.934, 1.57, 14.183], [8.299, 6.863, 18.742], [7.151, 0.278, 17.455], [7.087, 2.292, 17.941], [1.006, 1.605, 13.425], [8.222, 3.027, 13.906], [6.875, 0.3, 19.438], [4.129, 1.215, 15.867], [4.768, 3.171, 15.423], [9.274, 5.6, 13.651], [4.399, 1.868, 18.134], [0.551, 6.265, 15.608], [0.511, 3.801, 14.258], [5.732, 6.234, 11.161], [6.871, 3.059, 15.691], [7.963, 4.614, 13.429], [0.711, 0.185, 18.482], [0.844, 5.598, 14.004], [0.996, 8.863, 15.3], [3.694, 3.437, 13.572], [2.057, 5.157, 18.983], [2.476, 5.3, 13.956]]}, "structure_after_r2SCAN": {"cell_angstrom": [10.5, 10.5, 29.0], "elements": "O Si Si O O Si Si O O Si O O Si O O O O O Si O O O O O O O O O Si O O Si O O O Si Si O O O Si O O O Si O O Si O O Si Si Si O Si O O O O Si O O Si Si Si O Si Si O O O O O O Hf O Hf Hf O O O O Hf Hf O Hf O O O O O O Hf Hf O O Hf Hf O O Hf O O Hf Hf O O O O Hf Hf O O Hf O O Hf O O O O O Hf O O Hf O Hf O Hf O O O O Hf O O O Hf O O O O Hf O O O V V O Lu O O Lu O O O O O O Lu V O V O Lu O O", "tags": "011101000001011010001111010101010000000011110111101000111001010111011001112211222121221112221211221122122221111211211122121212111222221211221121111111111111111111111111", "positions_angstrom": [[0.079, 10.281, 7.379], [1.086, 7.58, 16.395], [7.067, 5.68, 10.457], [1.036, 3.585, 9.533], [1.404, 2.57, 7.175], [6.867, 3.391, 8.762], [5.028, 10.358, 6.744], [2.867, 2.865, 5.065], [10.083, 4.404, 7.399], [9.795, 4.608, 5.788], [2.537, 8.238, 8.148], [8.338, 3.039, 9.379], [1.362, 2.436, 5.554], [9.239, 8.999, 11.276], [5.02, 0.403, 10.833], [9.0, 10.304, 5.22], [8.129, 6.86, 10.24], [5.268, 10.115, 8.323], [1.043, 3.939, 7.975], [8.203, 4.44, 5.436], [8.721, 9.056, 8.729], [6.645, 4.997, 14.408], [9.904, 2.861, 11.545], [0.858, 9.275, 9.729], [4.459, 1.349, 6.44], [0.68, 0.085, 12.107], [0.972, 0.906, 5.164], [4.39, 8.284, 10.094], [0.024, 10.211, 5.742], [0.804, 5.021, 11.709], [4.045, 9.175, 6.21], [5.71, 1.869, 11.071], [6.815, 3.069, 7.219], [0.403, 8.743, 5.22], [2.076, 5.134, 7.58], [9.358, 0.05, 8.432], [3.682, 5.298, 7.802], [0.218, 3.483, 5.027], [10.279, 6.094, 5.338], [7.656, 1.917, 5.101], [4.293, 6.715, 10.517], [0.383, 8.284, 17.728], [7.722, 4.459, 11.453], [2.001, 2.807, 11.98], [0.621, 7.326, 5.961], [3.968, 5.611, 9.36], [5.04, 2.769, 12.182], [5.311, 9.619, 9.875], [6.753, 9.109, 10.365], [2.228, 7.192, 5.75], [10.445, 10.02, 10.859], [4.264, 2.882, 5.911], [7.805, 0.562, 5.965], [8.265, 0.832, 7.51], [8.397, 2.888, 10.978], [5.74, 2.589, 9.586], [6.724, 4.991, 9.042], [6.435, 10.212, 5.961], [4.238, 3.925, 7.169], [1.467, 6.494, 11.512], [4.31, 6.599, 7.049], [1.053, 6.826, 9.979], [3.308, 7.849, 6.759], [0.877, 3.525, 11.128], [1.097, 7.962, 8.818], [9.752, 0.686, 9.857], [7.058, 3.302, 5.649], [8.201, 8.484, 10.158], [3.095, 6.55, 11.58], [5.545, 3.432, 5.032], [0.199, 7.421, 7.545], [7.346, 1.764, 11.443], [9.462, 7.297, 20.264], [4.398, 5.382, 18.319], [4.081, 3.676, 22.513], [0.199, 3.678, 23.987], [5.528, 9.063, 19.741], [3.066, 6.958, 18.764], [5.496, 5.43, 22.03], [2.966, 5.425, 22.225], [2.641, 0.174, 24.035], [9.505, 0.13, 20.44], [6.744, 1.924, 23.613], [0.337, 5.651, 19.997], [8.218, 5.426, 22.225], [6.745, 8.924, 23.613], [6.167, 9.314, 17.726], [1.709, 10.433, 20.549], [4.386, 3.672, 20.27], [7.89, 7.174, 24.037], [5.45, 3.678, 23.985], [5.494, 1.928, 22.028], [0.054, 3.227, 16.251], [1.496, 8.923, 23.614], [9.576, 5.503, 18.487], [9.781, 3.675, 20.364], [1.495, 5.424, 23.615], [4.082, 7.176, 22.514], [8.672, 10.442, 17.139], [7.124, 5.38, 18.383], [1.495, 1.925, 23.613], [0.199, 0.178, 23.986], [10.036, 2.485, 18.154], [9.332, 3.675, 22.513], [9.331, 7.177, 22.513], [0.199, 7.18, 23.989], [0.244, 1.929, 22.029], [2.552, 7.13, 16.853], [1.53, 7.382, 20.023], [3.165, 3.654, 18.333], [5.691, 5.367, 19.894], [2.968, 8.924, 22.225], [3.727, 8.95, 18.759], [8.413, 3.703, 18.627], [7.891, 0.174, 24.036], [6.837, 7.383, 19.838], [0.373, 10.267, 16.611], [1.954, 3.461, 16.806], [2.64, 7.172, 24.038], [2.967, 1.927, 22.224], [8.279, 7.747, 17.545], [8.217, 8.926, 22.225], [2.83, 0.36, 18.92], [2.641, 3.674, 24.038], [2.091, 2.294, 19.418], [9.331, 0.176, 22.512], [4.419, 0.312, 20.369], [5.737, 1.997, 19.824], [8.648, 3.87, 16.549], [4.08, 0.176, 22.512], [5.449, 0.18, 23.986], [0.246, 5.43, 22.03], [8.217, 1.926, 22.223], [5.448, 7.179, 23.988], [0.299, 9.081, 19.899], [0.246, 8.929, 22.029], [6.298, 0.855, 16.01], [2.399, 0.245, 16.877], [6.746, 5.424, 23.614], [5.496, 8.928, 22.03], [4.42, 7.07, 20.359], [6.95, 3.628, 20.162], [7.891, 3.674, 24.037], [0.25, 1.714, 19.933], [0.86, 7.074, 12.89], [0.041, 1.392, 15.462], [2.877, 1.58, 14.234], [8.195, 6.812, 18.791], [7.074, 0.249, 17.514], [7.012, 2.242, 18.001], [0.948, 1.606, 13.465], [8.187, 3.009, 13.922], [6.79, 0.258, 19.503], [4.071, 1.17, 15.922], [4.733, 3.124, 15.444], [9.237, 5.592, 13.637], [4.318, 1.826, 18.174], [0.448, 6.228, 15.646], [0.453, 3.786, 14.294], [5.722, 6.231, 11.16], [6.834, 3.023, 15.719], [7.922, 4.602, 13.447], [0.633, 0.138, 18.545], [0.793, 5.58, 14.041], [0.9, 8.82, 15.367], [3.665, 3.435, 13.609], [1.972, 5.104, 19.094], [2.427, 5.298, 14.003]]}, "run_times": ["melt and quench of 2 cells with the learned potential PET-MAD, 64 runs (168 atoms): 2,407 to 5,410 s each on 4 vCPUs (AMD EPYC, Intel Xeon).", "r²SCAN relaxation, 128 runs (168 atoms): 108 to 1,601 s each on 16 vCPUs (AMD EPYC, Intel Xeon).", "HSE06 single point, 4 runs (168 atoms): 664 to 1,218 s each on 16 vCPUs (AMD EPYC, Intel Xeon)."]}